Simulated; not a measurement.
{"material": "amorphous B₀.₉Al₀.₁O₁.₅ on Ge", "family": "amorphous insulators on silicon, germanium and other cubic channels", "design": {"channel": "Ge", "host": "B", "guest": "Al", "share": 0.1, "nitrogen": 0}, "what": "one cell of amorphous B₀.₉Al₀.₁O₁.₅", "formula": "Al5B47O78", "method": "Quenched from the melt with the learned potential PET-MAD, which also gave the vibrations, and relaxed with its cell in r²SCAN (our DFT code). The gap with vibrations is from one snapshot, so its difference from the gap at rest is noisy. A gap is at Γ. It passes over one filled level for every 20 anions, and up to as many empty ones that are spread over fewer than ten atoms. The optical permittivity is from r²SCAN in VASP.", "check_against_measurements": {"summary": "This method failed its check, against internal photoemission from one group on 12 channels and photoemission from seven groups on silicon. Between channels, a change in the insulator's conduction edge over the channel's valence edge was 0.68 eV off (root mean square), where 0.5 was allowed and predicting no change gives 0.70. A change of insulator was 0.69 eV off for electrons, against 0.64, and 0.87 for holes, against 0.92. Without silica, both were about twice as far off as predicting no change. Against internal photoemission, the conduction edges of insulators other than silica lay 0.5 eV too low on silicon, on average, and 0.5 eV too high on germanium. Barriers for holes were 0.7 eV too high on average, and Al₂O₃'s and HfO₂'s on silicon 0.9 to 2.3 eV too high. Nine of the alloy channels weren't compared, SiGe among them. The channel's gap, which the barrier for electrons subtracts, is unchecked, as are the density, the permittivity and the bonds.", "properties": {}}, "caveats": ["By our own rule, a cell is partly crystallised if its cations' strongest Bragg peak is over half a perfect crystal's. Glassy ones have 0.15 to 0.4 of it, and some lie between.", "The hybrid's gaps of these glasses can miss those of real films by about 2 eV either way. Silica's is 9.9 eV against a measured 8.9 (Afanas'ev and Stesmans, 2000)."], "quench_ps": 14.1, "partly_crystallised": false, "density_g_cm3": 1.519, "optical_permittivity_zz": 1.925, "gap_ev": {"r2scan": 6.078, "hse06": 7.13, "dielectric_dependent_pbe0": 10.575, "dielectric_dependent_pbe0_with_vibrations": 10.049}, "cations": {"Al": {"anions_around": 4.4, "median_bond_angstrom": 1.766}, "B": {"anions_around": 3.043, "median_bond_angstrom": 1.365}}, "largest_force_left_ev_angstrom": 0.046, "structure_from_learned_potential": {"lattice_angstrom": [[12.519, 0.0, 0.0], [0.0, 12.519, 0.0], [0.0, 0.0, 12.519]], "sites_fractional": [["O", 0.4058, 0.9805, 0.3143], ["B", 0.0019, 0.933, 0.9045], ["B", 0.1427, 0.7747, 0.5883], ["O", 0.2983, 0.1307, 0.5749], ["O", 0.0102, 0.8286, 0.9244], ["O", 0.5778, 0.4342, 0.069], ["O", 0.6302, 0.1324, 0.9127], ["O", 0.5586, 0.0028, 0.0319], ["B", 0.6767, 0.2155, 0.1747], ["O", 0.4562, 0.0375, 0.5458], ["B", 0.9404, 0.013, 0.2488], ["O", 0.4149, 0.4899, 0.7031], ["O", 0.4696, 0.6118, 0.4409], ["B", 0.0303, 0.7102, 0.1611], ["O", 0.9356, 0.6417, 0.4245], ["O", 0.0955, 0.7912, 0.1343], ["O", 0.7904, 0.9558, 0.4866], ["O", 0.3939, 0.5018, 0.0722], ["B", 0.2152, 0.3569, 0.0227], ["O", 0.1307, 0.2111, 0.5451], ["O", 0.9612, 0.6216, 0.8464], ["O", 0.2681, 0.6637, 0.3143], ["B", 0.947, 0.6305, 0.3188], ["O", 0.6317, 0.52, 0.4775], ["O", 0.0433, 0.3272, 0.6607], ["B", 0.9063, 0.546, 0.7938], ["O", 0.5917, 0.1564, 0.1402], ["O", 0.5641, 0.6402, 0.8142], ["B", 0.0236, 0.4066, 0.7336], ["B", 0.6984, 0.6052, 0.4669], ["B", 0.8848, 0.9836, 0.4399], ["B", 0.354, 0.0347, 0.5763], ["O", 0.5045, 0.8451, 0.7286], ["O", 0.9467, 0.0965, 0.18], ["B", 0.8822, 0.2596, 0.9845], ["O", 0.6626, 0.3219, 0.1917], ["B", 0.5782, 0.0388, 0.9308], ["B", 0.461, 0.7666, 0.6732], ["O", 0.9049, 0.9855, 0.9007], ["B", 0.2118, 0.9509, 0.6749], ["O", 0.7842, 0.2216, 0.9548], ["O", 0.573, 0.9907, 0.4035], ["B", 0.5231, 0.5245, 0.4841], ["B", 0.9745, 0.7063, 0.5046], ["B", 0.0996, 0.313, 0.5702], ["O", 0.2049, 0.6795, 0.7869], ["O", 0.714, 0.658, 0.9288], ["B", 0.5505, 0.9989, 0.5104], ["O", 0.4843, 0.7498, 0.5698], ["B", 0.8715, 0.0298, 0.8061], ["O", 0.0906, 0.9951, 0.8847], ["O", 0.235, 0.5424, 0.4556], ["O", 0.0303, 0.6697, 0.2625], ["B", 0.5148, 0.9884, 0.3119], ["O", 0.919, 0.0041, 0.7122], ["B", 0.3444, 0.494, 0.9609], ["B", 0.2677, 0.5601, 0.3526], ["B", 0.4903, 0.4702, 0.0217], ["B", 0.7732, 0.5661, 0.9165], ["B", 0.7954, 0.74, 0.5773], ["O", 0.9512, 0.484, 0.7134], ["B", 0.3907, 0.4512, 0.6074], ["O", 0.2603, 0.3348, 0.1172], ["O", 0.7849, 0.0965, 0.8082], ["O", 0.1414, 0.9725, 0.1161], ["O", 0.9477, 0.3024, 0.9094], ["O", 0.1179, 0.8709, 0.6371], ["O", 0.2611, 0.9613, 0.9659], ["O", 0.4773, 0.3652, 0.2164], ["B", 0.313, 0.7592, 0.3334], ["B", 0.1913, 0.1344, 0.5894], ["O", 0.7224, 0.6651, 0.1749], ["O", 0.7093, 0.6544, 0.3682], ["O", 0.1526, 0.6439, 0.964], ["O", 0.2919, 0.4794, 0.2881], ["Al", 0.3506, 0.4136, 0.1856], ["O", 0.1428, 0.0507, 0.6474], ["O", 0.2852, 0.8423, 0.2665], ["O", 0.8005, 0.5278, 0.8173], ["O", 0.4669, 0.444, 0.5275], ["O", 0.265, 0.4217, 0.9477], ["O", 0.2399, 0.7305, 0.6102], ["O", 0.9792, 0.9827, 0.4917], ["O", 0.9091, 0.2545, 0.0898], ["O", 0.3842, 0.6992, 0.727], ["B", 0.275, 0.7037, 0.7085], ["O", 0.3016, 0.9441, 0.6076], ["B", 0.7529, 0.6376, 0.2727], ["O", 0.3276, 0.9759, 0.1409], ["B", 0.5692, 0.3724, 0.1635], ["B", 0.7205, 0.9196, 0.5594], ["O", 0.3851, 0.7784, 0.4141], ["O", 0.0803, 0.725, 0.5152], ["Al", 0.8337, 0.6079, 0.1096], ["O", 0.7725, 0.1663, 0.1935], ["O", 0.7496, 0.644, 0.5532], ["O", 0.6284, 0.9736, 0.5817], ["O", 0.5434, 0.9805, 0.8458], ["O", 0.1161, 0.3179, 0.9963], ["B", 0.3397, 0.9338, 0.241], ["B", 0.0782, 0.8973, 0.1595], ["Al", 0.0167, 0.979, 0.6226], ["O", 0.8155, 0.522, 0.0064], ["B", 0.2424, 0.9679, 0.0729], ["O", 0.6218, 0.8111, 0.876], ["Al", 0.0235, 0.6946, 0.9431], ["B", 0.1946, 0.9632, 0.8781], ["B", 0.225, 0.6394, 0.8879], ["O", 0.9623, 0.6696, 0.0816], ["O", 0.3278, 0.5948, 0.9024], ["O", 0.5678, 0.9852, 0.217], ["B", 0.8741, 0.1749, 0.1565], ["B", 0.5737, 0.049, 0.1293], ["O", 0.8604, 0.5859, 0.2611], ["O", 0.2388, 0.937, 0.7824], ["B", 0.0506, 0.3409, 0.9134], ["O", 0.1234, 0.3963, 0.5025], ["B", 0.6321, 0.7018, 0.8696], ["O", 0.4611, 0.4709, 0.9152], ["B", 0.2182, 0.4499, 0.5112], ["O", 0.2889, 0.4144, 0.5862], ["Al", 0.4449, 0.5738, 0.8061], ["B", 0.5556, 0.8769, 0.8192], ["O", 0.995, 0.9194, 0.2265], ["O", 0.8774, 0.0162, 0.3361], ["B", 0.7355, 0.1495, 0.8901], ["B", 0.4433, 0.7109, 0.4757], ["O", 0.7325, 0.822, 0.609], ["O", 0.9046, 0.7528, 0.574], ["O", 0.0802, 0.4018, 0.8278]]}, "structure_after_r2scan": {"lattice_angstrom": [[12.19, 0.149, -0.286], [0.149, 13.468, -0.266], [-0.286, -0.266, 12.608]], "sites_fractional": [["O", 0.3957, 0.903, 0.304], ["B", 0.9783, 0.8939, 0.8855], ["B", 0.1503, 0.7912, 0.6047], ["O", 0.272, 0.1405, 0.5768], ["O", 0.9696, 0.7989, 0.9074], ["O", 0.5795, 0.4088, 0.0385], ["O", 0.652, 0.1087, 0.9227], ["O", 0.5837, 0.9794, 0.0205], ["B", 0.6806, 0.1788, 0.1308], ["O", 0.4241, 0.0576, 0.5069], ["B", 0.9552, 0.0477, 0.2462], ["O", 0.4094, 0.5407, 0.7122], ["O", 0.4716, 0.6083, 0.4743], ["B", 0.0005, 0.7394, 0.1639], ["O", 0.939, 0.6702, 0.4308], ["O", 0.0564, 0.8149, 0.1281], ["O", 0.7851, 0.0361, 0.4688], ["O", 0.4035, 0.4949, 0.0763], ["B", 0.2066, 0.3791, 0.0154], ["O", 0.0991, 0.2204, 0.6124], ["O", 0.9531, 0.5887, 0.8743], ["O", 0.265, 0.6117, 0.3261], ["B", 0.9363, 0.6659, 0.3243], ["O", 0.6571, 0.5648, 0.5208], ["O", 0.046, 0.3902, 0.616], ["B", 0.8906, 0.5219, 0.8185], ["O", 0.5925, 0.1206, 0.1448], ["O", 0.5689, 0.6354, 0.8773], ["B", 0.0141, 0.4146, 0.7161], ["B", 0.704, 0.646, 0.4828], ["B", 0.8892, 0.037, 0.4309], ["B", 0.3346, 0.0534, 0.5647], ["O", 0.5624, 0.8112, 0.7408], ["O", 0.9694, 0.1143, 0.1697], ["B", 0.8747, 0.2669, 0.954], ["O", 0.6697, 0.2793, 0.1271], ["B", 0.6213, 0.0124, 0.9287], ["B", 0.4758, 0.7634, 0.6975], ["O", 0.8873, 0.9575, 0.8813], ["B", 0.2126, 0.9664, 0.6748], ["O", 0.7727, 0.2389, 0.9162], ["O", 0.5405, 0.0055, 0.3685], ["B", 0.5482, 0.546, 0.5244], ["B", 0.9806, 0.7383, 0.5053], ["B", 0.1133, 0.3157, 0.579], ["O", 0.2136, 0.7159, 0.8221], ["O", 0.7398, 0.6409, 0.9722], ["B", 0.5237, 0.0261, 0.4744], ["O", 0.464, 0.7481, 0.5925], ["B", 0.8656, 0.0143, 0.7944], ["O", 0.0758, 0.9364, 0.8619], ["O", 0.2534, 0.4948, 0.4594], ["O", 0.0052, 0.7202, 0.2696], ["B", 0.4824, 0.9623, 0.2854], ["O", 0.9069, 0.9883, 0.6994], ["B", 0.3364, 0.5089, 0.9707], ["B", 0.2883, 0.5171, 0.3619], ["B", 0.4883, 0.4587, 0.0112], ["B", 0.7787, 0.5383, 0.9546], ["B", 0.798, 0.8034, 0.5438], ["O", 0.9241, 0.4747, 0.7269], ["B", 0.4179, 0.4734, 0.6318], ["O", 0.2594, 0.3501, 0.1046], ["O", 0.8009, 0.0977, 0.804], ["O", 0.1429, 0.9648, 0.1114], ["O", 0.9337, 0.3254, 0.8933], ["O", 0.1224, 0.8889, 0.6277], ["O", 0.2491, 0.9177, 0.9601], ["O", 0.4909, 0.3348, 0.1794], ["B", 0.2974, 0.7058, 0.344], ["B", 0.17, 0.1419, 0.6147], ["O", 0.6941, 0.6627, 0.184], ["O", 0.6959, 0.6634, 0.3759], ["O", 0.1443, 0.6601, 0.9803], ["O", 0.3393, 0.45, 0.2999], ["Al", 0.3676, 0.4015, 0.1779], ["O", 0.133, 0.0556, 0.6607], ["O", 0.2747, 0.77, 0.2633], ["O", 0.7878, 0.5011, 0.854], ["O", 0.5128, 0.4675, 0.575], ["O", 0.2439, 0.4553, 0.9557], ["O", 0.2462, 0.7538, 0.6467], ["O", 0.9808, 0.0122, 0.4877], ["O", 0.9195, 0.2324, 0.0469], ["O", 0.3972, 0.7274, 0.768], ["B", 0.284, 0.7338, 0.7455], ["O", 0.3012, 0.9687, 0.6073], ["B", 0.7376, 0.6477, 0.2808], ["O", 0.3126, 0.8778, 0.1299], ["B", 0.5777, 0.3386, 0.1198], ["B", 0.7132, 0.9812, 0.517], ["O", 0.3494, 0.7413, 0.4369], ["O", 0.0878, 0.732, 0.5375], ["Al", 0.8097, 0.6222, 0.1119], ["O", 0.7824, 0.1345, 0.1274], ["O", 0.7556, 0.711, 0.5515], ["O", 0.6124, 0.0204, 0.5432], ["O", 0.6217, 0.9491, 0.8414], ["O", 0.11, 0.3361, 0.9809], ["B", 0.3278, 0.8516, 0.2333], ["B", 0.0665, 0.9137, 0.1593], ["Al", 0.0106, 0.9821, 0.6159], ["O", 0.8171, 0.5044, 0.0478], ["B", 0.2334, 0.9188, 0.0661], ["O", 0.6646, 0.7886, 0.9046], ["Al", 0.0042, 0.6846, 0.9528], ["B", 0.1869, 0.9327, 0.8684], ["B", 0.2245, 0.6634, 0.9145], ["O", 0.9399, 0.6824, 0.0882], ["O", 0.3266, 0.6112, 0.929], ["O", 0.5143, 0.9676, 0.1845], ["B", 0.8878, 0.1639, 0.1149], ["B", 0.5669, 0.0251, 0.1179], ["O", 0.8526, 0.6144, 0.2684], ["O", 0.2447, 0.9459, 0.7799], ["B", 0.0424, 0.3493, 0.8942], ["O", 0.1877, 0.3369, 0.5071], ["B", 0.653, 0.6888, 0.9147], ["O", 0.4432, 0.4766, 0.911], ["B", 0.2599, 0.4135, 0.5209], ["O", 0.3343, 0.4096, 0.6044], ["Al", 0.4426, 0.5937, 0.8341], ["B", 0.6134, 0.8489, 0.8322], ["O", 0.9987, 0.9527, 0.2337], ["O", 0.8947, 0.0719, 0.3307], ["B", 0.7422, 0.1471, 0.8796], ["B", 0.4256, 0.6978, 0.5023], ["O", 0.7298, 0.8822, 0.5384], ["O", 0.9121, 0.8108, 0.5469], ["O", 0.0784, 0.3827, 0.8012]]}, "run_times": ["r²SCAN and HSE06 on the channel's crystal in our DFT code (8 atoms): 44 s on 16 vCPUs (Intel Xeon).", "melt, quench and vibrations of the glass with PET-MAD, 6 runs (130 atoms): 1,109 to 1,446 s each on 4 vCPUs (Intel Xeon).", "r²SCAN relaxation of the glass in our DFT code, 6 runs (130 atoms): 233 to 2,054 s each on 16 vCPUs (AMD EPYC, Intel Xeon).", "levels of the glass in our DFT code, once with HSE06 and twice with dielectric-dependent PBE0, 6 runs (130 atoms): 219 to 491 s each on 16 vCPUs (AMD EPYC, Intel Xeon).", "melt and quench of the insulator on the channel with PET-MAD, 10 runs (264 atoms): 1,497 to 3,263 s each on 16 vCPUs (AMD EPYC).", "r²SCAN relaxation of the stack in our DFT code, 10 runs (264 atoms): 320 to 585 s each on 16 vCPUs (AMD EPYC, Intel Xeon)."]}